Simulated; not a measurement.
{"formula": "Mg2RhAu", "space_group": "Fm-3m", "property": "Mössbauer parameters", "of": {"nucleus": "197Au"}, "method": {"name": "r²SCAN", "program": "dft", "known_error": "In our tests on ten salts, and no alloy, its splittings missed the measured ones by 0.4 mm/s on average, and by as much where they were small."}, "notes": ["The parameters are for atoms at rest. They are calculated with harder PAW data than usual. Velocities are for the γ ray of 77.3 keV.", "The line was fitted to shifts from −1.47 to +2.45 mm/s, so one outside that range may be further off.", "The values leave out spin–orbit coupling."], "structure": {"cell": {"a": 6.324}, "sites": [["Mg", "8c", 0.25, 0.25, 0.25], ["Rh", "4a", 0, 0, 0], ["Au", "4b", 0.5, 0.5, 0.5]], "relaxed_in": "r²SCAN", "starting_structure": "a calculated one from the Materials Project"}, "values": {"sites": {"Au": {"isomer_shift_mm_per_s": null, "quadrupole_splitting_mm_per_s": 0}}}, "ground_state": {"method": "r²SCAN", "program": "dft", "energy_above_hull_meV_per_atom": 32, "magnetic_order": "none"}, "notes_on_the_results": {"notes": ["At Au the isomer shift comes out as +3.47 mm/s.", "By Löwdin's projections, Au's d orbitals hold 9.79 electrons. These counts move charge from anions to cations, so they compare only between sites with like neighbours, and to about 0.03 electron.", "The isomer shift is against a source in Pt, from the density at the nucleus by a straight line that is fitted to the measured shifts of 12 sites. It misses those by nearly a fifth of their range, so the shift isn't given as a value.", "The remaining notes are on the crystal's structure and ground state.", "The crystal lies 32 meV per atom above another structure of this formula, one from OQMD in space group P4/mmm."]}, "run_times": {"this_property": ["r²SCAN single point with electric field gradients, 2 runs (4 atoms, 800 eV cutoff): 17 s (18×18×18 k-mesh) and 34 s (25×25×25 k-mesh) on 4 vCPUs (AMD EPYC).", "r²SCAN single point (4 atoms, 15×15×15 k-mesh): 8 s on 4 vCPUs (AMD EPYC).", "Together these used 3.9 vCPU-minutes."]}}